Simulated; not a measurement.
{"material": "amorphous Sb₃₈Ge₂₃S₃₉", "nominal_atomic_percent": {"Ge": 23.0, "S": 39.0, "Sb": 38.0}, "how_its_cells_were_made": "A learned potential (a NEP) cooled 6 melts of about 100 atoms (starting temperature 1200 K) at 0.7 K/ps, under 0.3 GPa, and another, PET-MAD, annealed them. VASP, in r²SCAN+rVV10 without spin, then relaxed each glass's atoms and volume at 0 K. The melts were cooled under a load, which was chosen to bring six trial glasses near their measured densities. So fast a quench leaves more disorder than a real glass has, and the composition may really crystallise or unmix.", "cell": "Number 1 of 6. One cell's values scatter about the glass's.", "atoms_in_the_cell": {"Ge": 23, "S": 39, "Sb": 38}, "structure": {"method": "A learned potential's quench, last relaxed in r²SCAN+rVV10 by our DFT code.", "cubic_cell_side_angstrom": 13.972, "positions_angstrom": {"Ge": [[12.72, 1.85, 9.63], [13.19, 8.18, 6.0], [2.09, 11.23, 9.37], [7.73, 8.92, 7.28], [7.41, 2.52, 0.17], [10.57, 12.08, 0.03], [12.1, 5.57, 0.02], [8.13, 6.78, 6.0], [7.29, 9.6, 3.4], [3.92, 12.47, 1.42], [2.58, 7.68, 9.42], [3.75, 2.27, 1.28], [12.27, 2.24, 3.99], [4.58, 2.94, 11.61], [10.92, 7.71, 3.59], [4.21, 11.12, 13.35], [9.59, 2.22, 1.4], [5.9, 3.12, 2.06], [3.42, 8.03, 3.77], [1.61, 11.38, 5.32], [0.66, 6.77, 2.93], [1.91, 1.27, 2.69], [7.05, 5.82, 11.92]], "S": [[3.14, 0.75, 4.54], [11.3, 8.72, 1.6], [0.05, 13.96, 9.09], [9.62, 10.13, 7.48], [9.11, 11.23, 1.49], [8.88, 9.78, 10.93], [12.82, 6.04, 11.94], [6.57, 7.6, 13.2], [6.04, 5.88, 5.92], [3.39, 9.04, 13.22], [6.52, 2.07, 3.96], [0.66, 8.23, 10.41], [8.08, 4.56, 13.49], [3.71, 9.58, 9.04], [6.06, 5.29, 2.45], [5.72, 12.23, 2.75], [13.72, 6.2, 4.96], [0.12, 5.56, 1.1], [2.72, 6.43, 7.56], [9.26, 4.06, 2.64], [12.94, 2.24, 6.22], [12.26, 7.62, 7.84], [12.03, 13.35, 1.21], [2.75, 5.93, 3.13], [2.74, 12.42, 7.48], [3.63, 3.79, 13.55], [4.37, 0.4, 0.17], [5.18, 8.56, 2.36], [9.43, 13.28, 12.47], [0.26, 2.73, 2.95], [6.44, 11.05, 13.17], [3.25, 6.35, 11.11], [1.12, 9.32, 6.42], [11.75, 10.49, 13.01], [8.4, 13.44, 6.52], [13.54, 12.6, 5.05], [8.51, 7.6, 3.86], [6.49, 9.93, 5.62], [11.97, 9.47, 4.64]], "Sb": [[1.44, 12.71, 2.15], [11.99, 12.35, 6.91], [8.66, 1.66, 10.09], [6.02, 12.76, 6.9], [9.94, 7.16, 0.27], [1.03, 9.36, 13.82], [13.6, 9.97, 8.98], [7.24, 12.74, 0.81], [11.06, 1.15, 7.41], [13.8, 4.2, 8.94], [10.3, 5.12, 6.38], [12.46, 11.82, 11.01], [11.22, 3.08, 13.39], [6.53, 1.15, 12.0], [6.7, 9.3, 9.84], [0.81, 3.61, 11.6], [4.81, 6.6, 0.74], [0.71, 12.23, 13.23], [10.6, 0.24, 3.01], [2.59, 1.71, 10.38], [4.48, 7.81, 6.39], [9.03, 6.25, 10.18], [5.21, 1.42, 7.74], [5.13, 5.1, 10.16], [9.4, 12.08, 10.15], [6.26, 12.16, 9.73], [9.6, 11.55, 5.46], [4.49, 2.72, 5.25], [3.03, 12.66, 11.52], [11.39, 4.88, 3.67], [10.46, 3.79, 10.7], [9.06, 2.59, 5.75], [13.13, 1.3, 12.28], [7.39, 3.21, 8.06], [11.04, 7.81, 11.56], [2.37, 3.22, 7.98], [1.23, 0.66, 6.96], [1.16, 9.39, 2.85]]}}, "density": {"method": "The volume that VASP's r²SCAN+rVV10 gave after the learned potential's quench.", "known_error": "It was about 4% under the measured density in 32 chalcogenide glasses and films.", "g_per_cm3": 4.59}, "thermal_conductivity": {"method": "Calculated by the harmonic theory of Allen and Feldman, in r²SCAN+rVV10 without spin, by our plane-wave PAW DFT code. That relaxed the cell's atoms again at its volume, to 0.003 eV/Å, and found its force constants by perturbation theory, at 300 eV and Γ. They were interpolated to 4×4×4 wavevectors. The long-ranged forces of the Born charges are left out in this cell, where the filled and empty levels at that k-point, which may be a defect's, lie within 0.5 eV, and the levels there are smeared by 0.05 eV. A mode's diffusivity sums its couplings to the others by the heat flux, and we gave that sum's delta function a Gaussian's standard deviation of 0.46 meV, which is four spacings of the lower half of the modes. The modes have Bose–Einstein statistics, and the structure is frozen at every temperature. Anharmonicity, the long free paths of sound waves, any electrons' heat and a film's interfaces are left out.", "known_error": "It usually reads low, and it failed its check on changes. For about 35 chalcogenide glasses and films at room temperature, it gave a median of about 0.75 of the measured value, and 0.6 to 1.15 for eight in ten. Most bulk selenides read about 0.7, as did Ge₂Sb₂Te₅, the best-measured film, while one laboratory's films and two Te-rich glasses mostly read high. It followed the changes among bulk Ge–Ga–Se glasses, but among like tellurides it did worse than assuming none. Other temperatures are unchecked, and many such glasses soften or crystallise below 600 K.", "at_300_k_w_per_m_k": 0.194, "along_x_y_and_z_at_300_k_w_per_m_k": [0.229, 0.17, 0.184], "by_temperature_w_per_m_k": {"100 K": 0.172, "150 K": 0.184, "200 K": 0.19, "250 K": 0.193, "300 K": 0.194, "400 K": 0.196, "500 K": 0.197, "600 K": 0.197}}, "run_times": ["r²SCAN+rVV10 relaxation, perturbation theory and Allen–Feldman sums in our DFT code (100 atoms): 692 s on 16 vCPUs (AMD EPYC)."]}